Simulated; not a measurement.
{"formula": "Sn2OF2", "space_group": "P4_2/nmc", "property": "effective masses", "method": {"name": "r²SCAN without spin–orbit coupling or phonons, as the bare bands' conductivity masses, averaged over each edge's carriers at 300 K", "program": "The DFT code and BoltzTraP2 26.3.1", "known_error": "In our tests against HSE06 with spin–orbit coupling, r²SCAN's mean masses were 8% off for the electrons of 12 semiconductors and 13% off for the holes of nine, which were mostly too light."}, "notes": ["A carrier's mass is the harmonic mean over directions.", "The distance to the next band is the least at one k-point, among the states within 0.1 eV of the edge.", "Spin–orbit coupling on its heavy atoms can change the masses markedly.", "The remaining notes are on the crystal's structure and ground state.", "The gap in r²SCAN is typically 20 to 30% too narrow, by our tests."], "caution": "The crystal's structure or ground state is in some doubt; see the notes after the results.", "structure": {"origin_choice": 2, "cell": {"a": 7.864, "c": 5.582}, "sites": [["Sn", "8g", 0.25, 0.0216, 0.0553], ["O", "4d", 0.25, 0.25, 0.3579], ["F", "8f", 0.5527, 0.4473, 0.25]], "relaxed_in": "r²SCAN", "starting_structure": "a calculated one from the Open Quantum Materials Database"}, "values": {"electron_mass_mₑ": 0.62, "electron_masses_by_direction_mₑ": {"in the ab plane": 0.47, "along c": 1.8}, "electron_density_of_states_mass_mₑ": 1.4, "effective_density_of_conduction_states_at_300_K_per_cm3": 4e+19, "conduction_bottom_at": "Γ", "distance_to_the_next_conduction_band_eV": 0.0, "hole_mass_mₑ": 1.5, "hole_masses_by_direction_mₑ": {"in the ab plane": 1.7, "along c": 1.1}, "hole_density_of_states_mass_mₑ": 2.5, "effective_density_of_valence_states_at_300_K_per_cm3": 9.9e+19, "valence_top_at": "M", "distance_to_the_next_valence_band_eV": 0.0}, "ground_state": {"method": "r²SCAN", "program": "dft", "energy_above_hull_meV_per_atom": 86, "magnetic_order": "none"}, "notes_on_the_results": {"notes": ["Two bands meet at the valence top, to within 5 meV.", "The remaining notes are on the crystal's structure and ground state.", "Another structure of this formula, a measured one (COD 2106752) in space group C2/m, lies 78 meV per atom below the crystal."]}, "run_times": {"this_property": ["r²SCAN single point with band energies, 2 runs (20 atoms, 24 k-points): 10 s (bands at 1 k-point) and 19 s (bands at 26 k-points) on 4 vCPUs (AMD EPYC).", "r²SCAN single point with band energies, 5 runs (20 atoms, 24 k-points): from 14 s (bands at 175 k-points) to 23 s (bands at 320 k-points) on 16 vCPUs (AMD EPYC), summing to 92 s.", "BoltzTraP2, band interpolation and Boltzmann transport (20 atoms, 4 bands, 519 irreducible k-points): 11 s on 4 vCPUs (AMD EPYC).", "Together these used 27 vCPU-minutes."]}}